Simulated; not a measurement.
{"formula": "Mg2AgSn", "space_group": "P4/mmm", "property": "surface energy and work function", "of": {"face": "(0 0 1)", "termination": "half a plane of Sn, with Mg at 2.16 Å beneath it as cut"}, "method": {"name": "r²SCAN on a slab", "program": "dft", "known_error": "In our r²SCAN tests, work functions were 0.2 eV too low on average and up to 0.7 (37 faces of 16 crystals), and five elements' mean surface energies within 21% of measurement; compounds' are untested."}, "notes": ["The surface stress is rough: in our test on one face of a metal, it went from 0.8 to 1.9 N/m with the mesh and the thickness.", "The cut leaves half of one plane on each side, and a face that ends in a whole plane can have very different values.", "The cut breaks 36.4 Mg–Sn (3.19 Å) and 9.1 Sn–Sn (3.31 Å) bonds per nm², for the two new faces together.", "The slab is bare and stoichiometric. A learned potential (PET-OMat) chose its cut and starting positions, from which r²SCAN relaxed it. A reconstruction may have been missed, and no other thickness was tried.", "The values leave out spin–orbit coupling."], "caution": "The crystal's structure or ground state is in some doubt; see the notes after the results.", "values": {"surface_energy_J_per_m2": 0.54, "work_function_eV": 4.46, "tensile_surface_stress_averaged_over_directions_N_per_m": 0.4, "outer_atoms_move_out_from_slab_middle_A": {"Sn": -0.4}}, "structure": {"cell": {"a": 3.314, "c": 7.595}, "sites": [["Mg", "2g", 0, 0, 0.2158], ["Ag", "1c", 0.5, 0.5, 0], ["Sn", "1d", 0.5, 0.5, 0.5]], "relaxed_in": "r²SCAN", "starting_structure": "a calculated one from the Alexandria database", "slab": {"atoms": 16, "thickness_A": 15.2, "surface_cell": {"a": 3.31, "b": 6.63, "gamma": 90.0}}}, "ground_state": {"method": "r²SCAN", "program": "dft", "energy_above_hull_meV_per_atom": 91, "magnetic_order": "none"}, "notes_on_the_results": {"notes": ["Another cut of this face gives 0.57 J/m², as the mean of its two sides.", "The remaining notes are on the crystal's structure and ground state.", "Learned potentials relaxed some other structures of this formula and put them higher, and DFT didn't calculate them, so one may still be lower."]}, "run_times": {"this_property": ["The learned potential PET-OMat, first guess at the structure, which DFT may not use (4 atoms): 6 s on 4 vCPUs (AMD EPYC).", "The learned potential PET-OMat, screening and relaxations of candidate slabs, 3 runs (at most 112 atoms): from 21 s (1 face) to 3.0 min (14 faces) on 16 vCPUs, summing to 4.1 min.", "r²SCAN relaxation in a fixed cell, 4 runs (cell with vacuum): from 21 s (16 atoms, 66 k-points, 5 steps) to 92 s (28 atoms, 44 k-points, 8 steps) on 16 vCPUs, summing to 2.8 min.", "r²SCAN relaxation in a fixed cell (8 atoms, 121 k-points, cell with vacuum, 4 steps): 18 s on 4 vCPUs (Intel Xeon).", "r²SCAN single point, 5 runs: from 19 s (8 atoms, 1,377 k-points) to 65 s (28 atoms, 102 k-points, cell with vacuum) on 16 vCPUs (Intel Xeon), summing to 3.1 min.", "r²SCAN single point, 4 runs: from 16 s (4 atoms, 2,601 k-points) to 40 s (4 atoms, 2,652 k-points) on 4 vCPUs (Intel Xeon), summing to 1.9 min.", "Together these used 2.8 vCPU-hours.", "These runs were for 5 cuts of its faces together."]}}